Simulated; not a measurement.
{"formula": "W", "space_group": "Im-3m", "property": "sound speeds, the Debye temperature, and rough estimates of the thermal conductivity", "method": {"name": "Christoffel's equation for sound, starting from the crystal as relaxed in vdW-DF3-opt2", "program": "VASP 6.6.1", "run_in": "vdW-DF3-opt2", "by_quantity": ["Debye temperature, longitudinal speed of sound, transverse speed of sound: vdW-DF3-opt2, from the elastic constants"], "in_general": "The elastic constants, from strained cells in the ground state's own method, give the speeds and the Debye temperature. Cahill's model gives the conductivity of a glass, and Slack's formula a rough one for the crystal, with no scattering calculated and the anharmonicity guessed from Poisson's ratio. In our test on 51 measured crystals, with r²SCAN's elastic constants, Slack's was typically off by a factor of 2.6, either way. The ground state's own program gives the stresses. Our own scripts fit the elastic constants to them, and apply the published formulas."}, "structure": {"cell": {"a": 3.166}, "sites": [["W", "2a", 0, 0, 0]], "relaxed_in": "vdW-DF3-opt2", "starting_structure": "a measured one from the Crystallography Open Database"}, "values": {"longitudinal_sound_speed_of_a_polycrystal_in_km/s": 5.21, "shear_sound_speed_of_a_polycrystal_in_km/s": 2.83, "Debye_mean_of_the_sound_speeds_in_km/s": 3.15, "highest_sound_speed_in_any_direction_in_km/s": 5.29, "lowest_sound_speed_in_any_direction_in_km/s": 2.76, "acoustic_impedance_of_a_polycrystal_in_MRayl": 100.3, "Debye_temperature_from_the_elastic_constants_in_K": 374, "least_lattice_thermal_conductivity_at_300_K_by_Cahill's_model_in_W/(m_K)": 0.86, "lattice_thermal_conductivity_at_300_K_by_Slack's_formula_in_W/(m_K)": null}, "notes_on_the_results": {"notes": ["Sound, from the elastic constants by VASP's vdW-DF3-opt2: in a polycrystal 5.21 km/s lengthwise and 2.83 in shear, from a bulk modulus of 318 GPa, a shear modulus of 154 GPa and a density of 19.25 g/cm³. Its acoustic impedance is 100.3 MRayl.", "The three waves' speeds in km/s are 5.29, 2.76 and 2.76 along a. Over all directions they range from 2.76 to 5.29.", "Debye temperature: 374 K, from a mean speed of 3.15 km/s, which is over the single crystal's directions and weights the slowest waves most.", "Cahill's model gives 0.86 W/(m K) at 300 K for the conductivity that its lattice would have as a glass, which is roughly the least that it could have.", "In vdW-DF3-opt2 it is a metal, whose electrons carry and scatter heat, so Slack's estimate is left out."]}, "run_times": {"this_calculation": ["The learned potential PET-OMat, finite-difference Hessian to precondition DFT's relaxation, 2 runs (1 atom): 1 s each on 4 vCPUs (AMD EPYC).", "VASP, vdW-DF3-opt2 relaxation in a fixed cell for the elastic constants, 2 runs (1 atom, 30×30×30 k-mesh, 1 step): 70 to 72 s each on 16 vCPUs.", "Together these used 38 vCPU-minutes."]}}